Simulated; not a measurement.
{"formula": "Ca4P6O19", "space_group": "P-1", "property": "point defect", "of": {"defect": "C on O's site", "site": ["O", "2i", 0.3902, 0.7255, 0.7181]}, "method": {"name": "HSE06 supercell at one k-point, with the atoms held where r²SCAN left them after a search in PBEsol, and corrected for its size", "program": "VASP 6.6.1, with our DFT code for the band gap and the permittivities, and pydefect 0.10.1 for the correction"}, "notes": ["Charges from +2 to −2 were calculated, in a supercell of 116 atoms whose images lie 11.3 Å apart. There, at one mean-value k-point, away from Γ, VASP relaxed 20 defect structures with PBEsol, and then, with r²SCAN, the best at each charge that the defect held. A relaxation stops, often at its first step in the second functional, once it is predicted to gain under 4 meV more in the first or 8 meV in the second, and that gain is counted. One that runs out of steps may have up to 50 meV left. The size correction (after Kumagai and Oba) uses a static permittivity of 6.1 to 10.7 by axis. Of three sites it is on the one that is lowest at a charge of −2, by 3.37 and 4.20 eV in PBEsol. Its other charges were started only there, and on another site its levels may differ. Of the 19 sites that O has, only three were calculated.", "Each charge's spin was chosen at a k-point that splits degenerate levels, and in PBEsol unless another came close there, so a higher one may be the true one. Only the nearest neighbours are listed, so longer bonds may be left out.", "The remaining notes are on the crystal's structure and ground state.", "The gap in r²SCAN is typically 20 to 30% too narrow, by our tests."], "caution": "Some of these results are doubtful; see the notes after them.", "structure": {"cell": {"a": 6.872, "b": 9.173, "c": 12.82, "alpha": 109.59, "beta": 99.91, "gamma": 91.63}, "sites": [["Ca", "2i", 0.0264, 0.1837, 0.1478], ["Ca", "2i", 0.0986, 0.6484, 0.3338], ["Ca", "2i", 0.1878, 0.0094, 0.6348], ["Ca", "2i", 0.3537, 0.8716, 0.1223], ["P", "2i", 0.125, 0.1875, 0.88], ["P", "2i", 0.2049, 0.6307, 0.6212], ["P", "2i", 0.2728, 0.0526, 0.3754], ["P", "2i", 0.2857, 0.4621, 0.0923], ["P", "2i", 0.3733, 0.3314, 0.5833], ["P", "2i", 0.465, 0.759, 0.8496], ["O", "2i", 0.0023, 0.1172, 0.9436], ["O", "2i", 0.0061, 0.7753, 0.2126], ["O", "2i", 0.0496, 0.5941, 0.6795], ["O", "2i", 0.1113, 0.0958, 0.2973], ["O", "2i", 0.1286, 0.4324, 0.1523], ["O", "2i", 0.1601, 0.7245, 0.5462], ["O", "2i", 0.1792, 0.9681, 0.4417], ["O", "2i", 0.2197, 0.2677, 0.6307], ["O", "2i", 0.2404, 0.35, 0.9652], ["O", "2i", 0.2891, 0.0892, 0.8369], ["O", "2i", 0.2887, 0.477, 0.5504], ["O", "2i", 0.3066, 0.8138, 0.9163], ["O", "2i", 0.3355, 0.6204, 0.0943], ["O", "2i", 0.3502, 0.1336, 0.1202], ["O", "2i", 0.3892, 0.2156, 0.4635], ["O", "2i", 0.3902, 0.7255, 0.7181], ["O", "2i", 0.4241, 0.6185, 0.3492], ["O", "2i", 0.4378, 0.9725, 0.3201], ["O", "2i", 0.4901, 0.4047, 0.1422]], "relaxed_in": "r²SCAN", "starting_structure": "a calculated one from the Materials Project"}, "values": {"host_band_gap_eV": 7.43, "stable_charges": [2, 1, 0, -1, -2], "transition_levels": [{"charges": "+2/+1", "above_valence_band_eV": 2.32, "below_conduction_band_eV": 5.11}, {"charges": "+1/0", "above_valence_band_eV": 2.94, "below_conduction_band_eV": 4.49}, {"charges": "0/-1", "above_valence_band_eV": 2.95, "below_conduction_band_eV": 4.48}, {"charges": "-1/-2", "above_valence_band_eV": 4.43, "below_conduction_band_eV": 3.01}]}, "ground_state": {"method": "r²SCAN", "program": "our DFT code", "energy_above_hull_meV_per_atom": 1, "magnetic_order": "none"}, "notes_on_the_results": {"notes": ["VASP then ran HSE06 on five of the defect's structures and on the perfect cell, with the atoms held. Those are the states that were stable in r²SCAN or might become so, and the hybrid hasn't tested any other charge. The valence-band top is the perfect cell's highest level, moved by r²SCAN's step from its k-point to the true top, and the gap of 7.4 eV is HSE06's by our DFT code.", "As the Fermi level rises through the gap, the defect's charge goes from +2 to +1, then 0, then −1, then −2. (+2/+1) lies 2.32 eV above the valence-band top and 5.11 eV below the conduction-band bottom. (+1/0) lies 2.94 eV above the valence-band top and 4.49 eV below the conduction-band bottom. (0/−1) lies 2.95 eV above the valence-band top and 4.48 eV below the conduction-band bottom. (−1/−2) lies 4.43 eV above the valence-band top and 3.01 eV below the conduction-band bottom.", "Counting from the valence-band top, the study from r²SCAN's energies, in the same gap, has (+2/+1) at 2.25 eV; (+1/0) at 2.64 eV; (0/−1) at 2.98 eV; (−1/−2) at 4.50 eV.", "At a charge of −2, it has 2 P at 1.64 Å, where O had 2 P at 1.60 Å, and lies 0.6 Å off the site. At a charge of −1, with one unpaired electron and 67% of the atoms' spin on one C, it has 2 P at 1.69 Å, where O had 2 P at 1.60 Å, and lies 0.5 Å off the site. At a charge of 0, with two unpaired electrons and 73% of the atoms' spin on one C, it has 2 P at 1.73 Å, where O had 2 P at 1.60 Å. At a charge of +1, with one unpaired electron and 86% of the atoms' spin on one C and one O, it has 1 O at 1.32 Å and 2 P at 1.76 Å, where O had 2 P at 1.60 Å, and lies 0.7 Å off the site, and 2 P atoms have moved 1.1 Å off their sites. At a charge of +2, it has 1 O at 1.23 Å, where O had 2 P at 1.60 Å (of which 2 P are now 1.85 Å away), and lies 0.7 Å off the site, and 2 P atoms have moved 1.0 to 1.2 Å off their sites.", "The charge 0 is stable by only 0.01 eV, which is within this method's error, so it may not be stable at all. HSE06 often makes so wide a gap too narrow, by a few tenths of an eV or, in the widest, by over 2 eV, so levels may lie further from one edge or both than is given, and one just inside the true gap may be missed."], "on_the_method": {"known_error": "Only two deep acceptors' levels were checked, which were 0.06 and 0.13 eV deeper than measured."}}, "run_times": {"this_property": ["Our DFT code, r²SCAN single point (58 atoms, 18 k-points): 13 s on 16 vCPUs (AMD EPYC).", "Our DFT code, HSE06 single point with band energies (58 atoms, 12 k-points, bands at 1 k-point): 4.4 min on 32 vCPUs (AMD EPYC).", "Our DFT code, r²SCAN single point with band energies (58 atoms, 36 k-points, bands at 4 k-points): 26 s on 16 vCPUs (AMD EPYC).", "Our DFT code, r²SCAN DFPT Γ-point phonons, permittivity and Born charges with their ground state (58 atoms, 18 k-points, further k-points of its own for the field's response): 5.6 min on 16 vCPUs (AMD EPYC).", "pydefect, finite-size charge corrections, 24 runs: 2 to 4 s each on 4 vCPUs, summing to 57 s.", "Its runs, timed or not, include those on the perfect crystal, and the semilocal search for the defect's structures."]}}